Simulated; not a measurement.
{"formula": "SrGeN2", "space_group": "I-42d", "property": "large polarons", "method": {"name": "r²SCAN, by Fröhlich's model and Feynman's solution of it, from the band masses, the Born charges and the vibrations at Γ", "program": "dft", "known_error": "In our tests on six simple semiconductors and halides, the electrons' coupling lay within 20% of the value that follows from measurements in five (listed by Devreese, arXiv:cond-mat/0004497) and was half of it in CuCl (whose measured phonon we took from memory), and holes, edges of d or f bands and compounds of Pb, Bi or Po weren't tested."}, "notes": ["Masses are in electron masses, at the polar phonons' energy from each band edge, and α is the Fröhlich coupling. The model leaves out short-range forces, which can trap a carrier whatever its α.", "The remaining notes are on the crystal's structure and ground state.", "The gap in r²SCAN is typically 20 to 30% too narrow, by our tests."], "structure": {"cell": {"a": 5.646, "c": 7.19}, "sites": [["Sr", "4a", 0, 0, 0], ["Ge", "4b", 0, 0, 0.5], ["N", "8d", 0.3499, 0.25, 0.125]], "relaxed_in": "r²SCAN", "starting_structure": "a calculated one from the Open Quantum Materials Database"}, "values": {"electron_frohlich_coupling": 1.05, "electron_polaron_binding_meV": 62, "electron_polaron_mass_m_e": 0.38, "hole_frohlich_coupling": 2.36, "hole_polaron_binding_meV": 146, "hole_polaron_mass_m_e": 2.9, "mean_longitudinal_polar_phonon_meV": 58}, "ground_state": {"method": "r²SCAN", "program": "dft", "energy_above_hull_meV_per_atom": 23, "magnetic_order": "none"}, "notes_on_the_results": {"notes": ["ε∞ is 5.27 and ε₀ is 14.4, and 1/ε∞ − 1/ε₀, as a mean over directions, is 0.120. The longitudinal polar modes that screen most lie between 23 and 100 meV. One mean stands for them only roughly.", "Electrons, at Γ: the conductivity mass is 0.31, and α uses ⟨√m⟩² = 0.30. Summed over the polar modes, α is 1.05, and with a mean phonon of 58 meV the length √(ħ/2mω) is 14.7 Å. The polaron is bound by 62.1 meV, and its mass is 0.38.", "Holes, at Γ: the conductivity mass is 1.4, and α uses ⟨√m⟩² = 1.7. Summed over the polar modes, α is 2.36, and with a mean phonon of 60 meV the length √(ħ/2mω) is 6.2 Å. The polaron is bound by 146 meV, and its mass is 2.9. With the band's anisotropy, the coupling adds to the polaron's mass, to first order, as α = 3.59 would in a round band. By direction and band, the masses run from about 0.42 to 5.2 or more, so one mass stands for them only roughly. The band is no ellipsoid, and by a rough estimate its warping could change the polaron's mass by a tenth to a fifth.", "Each band within 0.12 eV of an edge is calculated out to 0.4 Å⁻¹ from it, and interpolated smoothly between the calculated directions. The conductivity mass is from the carriers' mean squared speed in those bands, by Boltzmann's weights. Their kT is set to two fifths of the phonons' energy, so that a parabolic band's current would be carried at that energy.", "For the coupling and the range of masses, a band is taken as a parabola in each direction, which understates α and the polaron's mass where it flattens further out. Where it doesn't reach the phonons' energy, the parabola is fitted where it comes nearest to that, and is rough. In the coupling, a split-off band counts by its Boltzmann factor at 300 K, or is left out if it's over 0.04 eV away and flat in some direction. A polaron's mass is the conductivity mass times the factor that Feynman's whole solution gives for the ellipsoid that best fits its band.", "The remaining notes are on the crystal's structure and ground state.", "The crystal lies 23 meV per atom above another structure of this formula, one from Alexandria in space group C2/c."]}, "run_times": {"this_property": ["r²SCAN DFPT Γ-point phonons, permittivity and Born charges with their ground state (8 atoms, 72 k-points, further k-points of its own for the field's response): 46 s on 4 vCPUs (Intel Xeon).", "r²SCAN single point with band energies (8 atoms, 72 k-points, bands at 49 k-points): 13 s on 4 vCPUs (Intel Xeon).", "Together these used 3.9 vCPU-minutes."]}}